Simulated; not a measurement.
{"formula": "Ca2LaInN", "space_group": "P4/mmm", "property": "electric field gradients and quadrupole couplings", "method": {"name": "r²SCAN+rVV10", "program": "dft", "known_error": "In our tests on 74 crystals, none a known magnet or with a U, 83 quadrupole couplings lay typically 10% from the measured ones, but small ones can be far off, and in four salts with nearly degenerate d orbitals Fe's Mössbauer splittings were mostly 1.6 to 3 times too large."}, "notes": ["The gradients are for atoms at rest. Vzz is the tensor's principal value of largest size. A coupling is the size of eQVzz/h, for the isotope's tabulated quadrupole moment Q (Stone, IAEA, INDC(NDS)-0833, 2021).", "Spin–orbit coupling is left out, which can move the gradients at and beside In. In our tests it moved some heavy elements' by next to nothing, and Bi's in Bi₂Se₃ by over half.", "The gradients are those of the magnetic state, whose order, uneven filling of the orbitals or slight distortion can give a site a gradient or an asymmetry that the structure's symmetry forbids. Where it makes a site's atoms differ, the largest is given. An NQR line leaves out the hyperfine field of that order, which would split it."], "caution": "Some of these results are doubtful; see the notes after them.", "structure": {"cell": {"a": 4.957, "c": 5.034}, "sites": [["Ca", "2e", 0, 0.5, 0.5], ["La", "1a", 0, 0, 0], ["In", "1c", 0.5, 0.5, 0], ["N", "1b", 0, 0, 0.5]], "relaxed_in": "r²SCAN+rVV10", "starting_structure": "a calculated one from the Alexandria database"}, "values": {"sites": {"Ca": {"Vzz_1e21_V_per_m2": -6.85, "asymmetry": 0.14, "isotope": "43Ca", "quadrupole_coupling_size_MHz": 6.76, "highest_NQR_line_MHz": 1.45}, "La": {"Vzz_1e21_V_per_m2": -31.5, "asymmetry": 0.0, "isotope": "139La", "quadrupole_coupling_size_MHz": 157, "highest_NQR_line_MHz": 33.6}, "In": {"Vzz_1e21_V_per_m2": 2.09, "asymmetry": 0.0, "Vzz_axis": "along c", "isotope": "115In", "quadrupole_coupling_size_MHz": 39.0, "highest_NQR_line_MHz": 6.5}, "N": {"Vzz_1e21_V_per_m2": -2.81, "asymmetry": 0.0, "isotope": "14N", "quadrupole_coupling_size_MHz": 1.39, "highest_NQR_line_MHz": 1.04}}}, "ground_state": {"method": "r²SCAN+rVV10", "program": "dft", "energy_above_hull_meV_per_atom": 12, "magnetic_order": "ferromagnetic"}, "notes_on_the_results": {"notes": ["At In, a coarser mesh of k-points changes the gradient by 10%.", "By Löwdin's projections, In's p orbital along the axis of Vzz holds 0.93 electrons, and the two across it 0.87 each on average. These counts move charge from anions to cations, so they compare only between sites with like neighbours, and to about 0.03 electron. In our tests an imbalance of under 0.2 electron followed the gradient poorly.", "At Ca, La and N, a coarser mesh of k-points may change the gradient by up to a quarter, or by 0.04 × 10²¹ V/m² where it is small.", "The remaining notes are on the crystal's structure and ground state.", "DFT often gives a metal weak moments that the real one lacks, so this one's may not be real."]}, "run_times": {"this_property": ["r²SCAN+rVV10 single point with electric field gradients, 2 runs (5 atoms, spin-polarised): 22 s (1,458 k-points) and 46 s (3,136 k-points) on 16 vCPUs (AMD EPYC).", "r²SCAN+rVV10 single point (5 atoms, 686 k-points, spin-polarised): 51 s on 4 vCPUs (AMD EPYC).", "Together these used 22 vCPU-minutes."]}}